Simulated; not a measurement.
{"formula": "Li2O", "space_group": "Fm-3m", "property": "relaxed structure and ground state", "method": {"name": "RPBE", "program": "dft", "in_general": "The crystal is relaxed with density functional theory in a plane-wave PAW code, using RPBE, a GGA functional, with spin. DFT starts from a learned potential's guess (PET-MAD or PET-OMat) where that lies near the starting structure, and from the starting structure too where the guess goes far. A few collinear magnetic orders are tried wherever a moment survives, and the relaxation keeps the starting symmetry unless such an order lowers it. All this is at 0 K, for perfectly ordered crystals, without zero-point energy, spin–orbit coupling, a Hubbard U or long-range dispersion forces."}, "structure": {"cell": {"a": 4.697}, "sites": [["Li", "8c", 0.25, 0.25, 0.25], ["O", "4a", 0, 0, 0]], "relaxed_in": "RPBE", "starting_structure": "a measured one from the Crystallography Open Database", "before_relaxation": {"space_group": "Fm-3m", "cell": {"a": 4.614}, "sites": [["Li", "8c", 0.25, 0.25, 0.25], ["O", "4a", 0, 0, 0]]}}, "values": {"volume_Å3_per_atom": 8.63, "density_g_per_cm3": 1.92, "formation_energy_eV_per_atom": -1.712, "band_gap_eV": 5.01, "least_direct_gap_eV": 5.01, "magnetic_order": "none"}, "measured": ["Measured at an unlisted temperature: a = 4.614 Å (David et al., Journal of the American Chemical Society, 2007; COD 4121514). The relaxed volume is 5.5% larger."], "notes_on_the_results": {"notes": ["Relaxed Li₂O: space group Fm-3m, 3 atoms in the primitive cell, 8.63 Å³ per atom, 1.92 g/cm³", "Neighbours: Li has 4 O at 2.03 Å [LiO₄ tetrahedron]. O has 8 Li at 2.03 Å [OLi₈ cube]. The shortest Li–Li distance is 2.35 Å.", "Formation energy: −1.712 eV per atom, from bcc Li (space group Im-3m) and O₂ molecules.", "Magnetism: no moments survive from a start with parallel spins.", "Band gap (RPBE): 5.01 eV, direct, at Γ."]}, "run_times": {"this_calculation": ["RPBE single point, 2 runs (3 atoms): 2 s (7×7×7 k-mesh, spin-polarised) and 2 s (11×11×11 k-mesh) on 4 vCPUs (Intel Xeon).", "RPBE relaxation (3 atoms, 7×7×7 k-mesh, 6 steps): 4 s on 4 vCPUs (Intel Xeon).", "RPBE single point with band energies, 2 runs (3 atoms, 7×7×7 k-mesh): 1 s (bands at 2 k-points) and 2 s (bands at 83 k-points) on 4 vCPUs (Intel Xeon).", "Together these used 44 vCPU-seconds."]}}